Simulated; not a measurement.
{"title": "Dissociative adsorption, on bare Si(100), with buckled dimers (p(2×2)): H₂O dissociates at a bond to H", "sort": "dissociative adsorption", "process": "Steps of this sort occur in chemical vapour and atomic layer deposition. These molecules and this surface are one of many combinations that were calculated for comparison, and need not be a working process.", "equation": "H₂O → OH* + H*", "notation": "A star marks what is bound to the surface.", "surface": "bare Si(100), with buckled dimers (p(2×2))", "molecules": ["H₂O, water"], "series": [{"series": "on several surfaces: H₂O dissociates at a bond to H", "what_changes": "the surface", "here": "bare Si(100), with buckled dimers (p(2×2))"}, {"series": "on bare Si(100), with buckled dimers (p(2×2)): HY dissociates at a bond to H", "what_changes": "the molecule HY", "here": "H₂O"}], "method": {"slab": "The slab was cut from the bulk crystal, with 7 atomic layers and an H-capped back. The lowest 2 layers and their H are held. The cell has r²SCAN+rVV10's own lattice constants. The p(2×2) buckling stands in for the real face's closely related c(4×2). For this record DFT relaxed all but the 32 held atoms of the slab's 72 (Si₅₆H₁₆), in a periodic cell of 10.87 by 10.87 Å at 90° (1.18 nm²) that is 25 Å high. Any DFT that went into making the slab beforehand, as for its lattice constants, was done in our DFT code, another plane-wave PAW code.", "dft": "Plane-wave PAW DFT in VASP 6.6.1, with a cutoff of 500 eV, a 2×2 mesh of k-points shifted from Γ by 0.5 and 0.5 of a step, Gaussian smearing of 0.01 eV and a dipole correction. Each gas is one molecule in a box, at the same cutoff. The PAW datasets are VASP's H_GW, O_GW_new and Si, whose projectors are applied in real space on slabs. Structures were converged on r²SCAN+rVV10's own forces, to 0.03 eV/Å unless a doubt says otherwise, by our optimiser, in which a learned potential only chooses the next point. Each energy is then a single point from a fresh start, with its total moment held at a whole number. Where a closed shell on a slab had orbitals that polarise easily, or a narrow gap, a start with opposed moments was tried too, and a triplet if that won, if the gap was narrow or, in r²SCAN+rVV10, if one atom had filled and empty levels close together. A molecule with a small gap was tried at other total moments. Other methods began from r²SCAN+rVV10's moments, and on a slab kept an open shell's total. The lowest state is given, and that search can miss a lower one. The values in HSE06-D3(BJ), rev-vdW-DF2 and RPBE are such single points on r²SCAN+rVV10's structures, and not those methods' own minima or saddles. RPBE has no dispersion term, so can put a state that dispersion binds, as it does a large adsorbed molecule, far too high. Short launches in RPBE start each run, seed its spins, and print the charges of r²SCAN+rVV10's orbitals, which they then hold still. Their energies and forces, of which VASP can warn, aren't used.", "search": "Paths were searched with the potential PET-MAD (PET-MAD-S 1.6, learned from r²SCAN without spin), with D3(BJ) added. From 4 choices of reacting atoms it relaxed 199 poses with the bonds half made, tried to climb from 22 of them to saddles, and drove the bonds from 20 other starts, and found 33 paths, repeats included. The choices were of these sorts: with the molecule's H brought to a Si atom bonded to three Si, and its O to a Si atom bonded to three Si, across the bond between those; with the molecule's H brought to a Si atom bonded to three Si, and its O to a Si atom bonded to three Si. A second learned potential made 136 further searches for saddles and relaxed 200 poses of the adsorbed gas. 4 of the lowest paths were then tried in DFT. The record gives one that runs downhill from the gas if there is one, and otherwise the lowest, preferring those without side reactions. Each saddle has a negative curvature in DFT, and was followed down on both sides. A lower path, or another reaction altogether, may exist. Any barrier between the gas and the path's start wasn't searched for in DFT.", "zero_point_terms": "They are harmonic, from the vibrations of 10 atoms at and around the reacting bonds, with all the others held. Each is for r²SCAN+rVV10's own states, and needn't suit a method whose value is between others. DFT's are from central differences of 0.03 Å, which soften the turning of an X–H, so that a free H₂'s or HF's reads up to about 200i cm⁻¹. "}, "known_errors": ["This sort of step missed our check against measurements. Against 2 measured activation energies of water's and methanol's sticking on Si(001), with zero-point terms added, r²SCAN+rVV10 was off by 0.45 eV on average (123% of their mean size), and too low in each. On the same structures the error was 0.27 eV (74%) in HSE06-D3(BJ), 0.33 eV (92%) in rev-vdW-DF2, 0.15 eV (40%) in RPBE. An apparent activation energy of sticking is only a rough measure of the saddle's energy from the gas. No precursor was checked. These checks, and any counts of repeated searches, are from calculations in our DFT code, another code. On our DFT code's structures for 81 cases, VASP's barriers and energies differed from that code's by a mean 0.016 eV in r²SCAN+rVV10 (1.4% of their mean size), by 0.009 eV or less in HSE06-D3(BJ) and RPBE (under 1%), and by 0.031 eV in rev-vdW-DF2 (3%). In the 38 quickest of 64 cases that were repeated whole, r²SCAN+rVV10's values differed by a median 0.013 eV (1%). But three of those searches ended with another path or site, and had values up to fourfold, or 1.5 eV, apart.", "In 97 random steps of this kind, searched with one potential, a second search with twice the tries found a path more than 0.1 eV lower, or one with no barrier, in 16, where barriers averaged 0.9 eV. Three slower ones hadn't ended, and neither search can find a mechanism that wasn't among its routes.", "In our DFT code, a finer k-mesh moved barriers and reaction energies by under 0.01 eV on average (under 1%), and by 0.17 eV at most.", "Energies are electronic ones, extrapolated to no smearing, with no zero-point, thermal or entropy terms and no spin–orbit coupling. They hold for this slab and coverage, and the slab's size wasn't varied for this case."], "doubts": ["Some of these results are doubtful; see the notes after them."], "reacting_bonds": {"site_and_mechanism": "with the molecule's H brought to a Si atom bonded to three Si, and its O to a Si atom bonded to three Si", "bonds_to_form": ["H74–Si50", "O73–Si49"], "bonds_to_break": ["H74–O73"]}, "outcome": "One saddle was found on the path.", "values": [{"quantity": "barrier", "definition": "The energy of the saddle less that of the path's start.", "eV": {"r²SCAN+rVV10": 0.29, "HSE06-D3(BJ)": 0.41, "rev-vdW-DF2": 0.26, "RPBE": 0.32}, "agreement": "The slab's 3 methods with dispersion span 0.15 eV, or 52% of r²SCAN+rVV10's value.", "zero_point_term_to_add_eV": {"r²SCAN+rVV10": -0.15}}, {"quantity": "saddle's energy from the gas", "definition": "The energy of the saddle less that of the reactants apart. It's negative where the saddle lies below the gas's level.", "eV": {"r²SCAN+rVV10": -0.66, "HSE06-D3(BJ)": -0.48, "rev-vdW-DF2": -0.55, "RPBE": -0.13}, "agreement": "The slab's 3 methods with dispersion agree on the sign, and span 0.18 eV, or 27% of r²SCAN+rVV10's value. RPBE, without dispersion, has the same sign as r²SCAN+rVV10.", "zero_point_term_to_add_eV": {"r²SCAN+rVV10": -0.04}}, {"quantity": "reverse barrier", "definition": "The energy of the saddle less that of the path's end.", "eV": {"r²SCAN+rVV10": 1.97, "HSE06-D3(BJ)": 1.93, "rev-vdW-DF2": 1.59, "RPBE": 1.71}, "agreement": "The slab's 3 methods with dispersion span 0.38 eV, or 19% of r²SCAN+rVV10's value.", "zero_point_term_to_add_eV": {"r²SCAN+rVV10": -0.06}}, {"quantity": "adsorption energy", "definition": "The energy of the path's start less that of the reactants apart. It's negative where the gas binds. In that state Si49–O73 formed already, though none of the step's bonds has parted. Only places near the reacting sites were searched.", "eV": {"r²SCAN+rVV10": -0.95, "HSE06-D3(BJ)": -0.89, "rev-vdW-DF2": -0.81, "RPBE": -0.45}, "agreement": "The slab's 3 methods with dispersion agree on the sign, and span 0.14 eV, or 15% of r²SCAN+rVV10's value. RPBE, without dispersion, has the same sign as r²SCAN+rVV10.", "zero_point_term_to_add_eV": {"r²SCAN+rVV10": 0.11}}, {"quantity": "reaction energy", "definition": "The energy of the path's end less that of the reactants apart. It's negative where the step releases energy. The product is the minimum in which this path ends, and may not be the lowest.", "eV": {"r²SCAN+rVV10": -2.63, "HSE06-D3(BJ)": -2.41, "rev-vdW-DF2": -2.14, "RPBE": -1.83}, "agreement": "The slab's 3 methods with dispersion agree on the sign, and span 0.49 eV, or 19% of r²SCAN+rVV10's value. RPBE, without dispersion, has the same sign as r²SCAN+rVV10.", "zero_point_term_to_add_eV": {"r²SCAN+rVV10": 0.02}}, {"quantity": "reaction energy to the lowest product found", "definition": "The same equation's energy, to the lowest product of a separate search over sites and conformers, which a learned potential proposed and DFT relaxed. No path to that product was calculated. This case's series take this value. Its route or site, before it relaxed: with the molecule's H brought to a Si atom bonded to three Si, and its O to a Si atom bonded to three Si, across the bond between those. In it Si50 is bonded to H74, Si41, Si42 and Si53; Si53 is bonded to O73, Si45, Si44 and Si50; O73 is bonded to H75 and Si53; H74 is bonded to Si50.", "eV": {"r²SCAN+rVV10": -2.73, "HSE06-D3(BJ)": -2.54, "rev-vdW-DF2": -2.42, "RPBE": -2.1}, "agreement": "The slab's 3 methods with dispersion agree on the sign, and span 0.31 eV, or 11% of r²SCAN+rVV10's value. RPBE, without dispersion, has the same sign as r²SCAN+rVV10."}], "rate_constants": {"about": "log₁₀ of rates in s⁻¹ over one saddle at one site, by harmonic transition-state theory. Each takes its method's energies, and r²SCAN+rVV10's quantum vibrations of the atoms that the zero-point terms cover, with those under 50 cm⁻¹ raised to that. The spread is that of the methods with dispersion. It isn't the whole error, since tunnelling, other paths, anharmonic motion and the other atoms' entropy are left out. None is given where a barrier is too low for the theory, or from a molecule that the method binds by under 3kT. They haven't been checked against measurements, and aren't rates of growth or etching.", "tables": [{"of": "From the path's start over the saddle. The molecule can desorb instead, so this doesn't rank gases by how readily they react.", "rates": [{"celsius": 100, "log10_per_second": {"r²SCAN+rVV10": 10.3, "HSE06-D3(BJ)": 8.6, "rev-vdW-DF2": 10.6, "RPBE": 9.8}, "spread_in_decades": 2.0}, {"celsius": 200, "log10_per_second": {"r²SCAN+rVV10": 10.7, "HSE06-D3(BJ)": 9.4, "rev-vdW-DF2": 11.0, "RPBE": 10.3}, "spread_in_decades": 1.6}, {"celsius": 300, "log10_per_second": {"r²SCAN+rVV10": 11.0, "HSE06-D3(BJ)": 9.9, "rev-vdW-DF2": 11.2, "RPBE": 10.6}, "spread_in_decades": 1.3}, {"celsius": 400, "log10_per_second": {"r²SCAN+rVV10": 11.2, "HSE06-D3(BJ)": 10.2, "rev-vdW-DF2": 11.3, "RPBE": 10.9}, "spread_in_decades": 1.1}]}, {"of": "Backwards from the path's end over the saddle.", "rates": [{"celsius": 100, "log10_per_second": {"r²SCAN+rVV10": -13.4, "HSE06-D3(BJ)": -12.9, "rev-vdW-DF2": -8.3, "RPBE": -9.8}, "spread_in_decades": 5.1}, {"celsius": 200, "log10_per_second": {"r²SCAN+rVV10": -7.9, "HSE06-D3(BJ)": -7.5, "rev-vdW-DF2": -3.9, "RPBE": -5.1}, "spread_in_decades": 4.0}, {"celsius": 300, "log10_per_second": {"r²SCAN+rVV10": -4.4, "HSE06-D3(BJ)": -4.0, "rev-vdW-DF2": -1.0, "RPBE": -2.0}, "spread_in_decades": 3.4}, {"celsius": 400, "log10_per_second": {"r²SCAN+rVV10": -1.9, "HSE06-D3(BJ)": -1.6, "rev-vdW-DF2": 1.0, "RPBE": 0.1}, "spread_in_decades": 2.9}]}]}, "notes": ["HSE06-D3(BJ)'s exact exchange is on VASP's coarser grid (PRECFOCK = Fast). "], "states": {"about": "All of these are r²SCAN+rVV10's, unless a key names another method. An atom's number is its place in the cell, and a bonded neighbour is any atom within about 1.3 times the sum of the covalent radii, which at a saddle can be a mere contact. Energies count from the surface before the step, with any arriving gas far away. An imaginary wavenumber is from DFT's curvature along a direction that the optimiser's model gave, so its size is roughly a lower limit. Stiff vibrations are the harmonic ones above 1300 cm⁻¹, of the atoms around the reacting bonds alone. An atom's moment is that within its Voronoi cell. A slab's gap and edges are those of the whole thin slab at its k-points, surface states and underside included, so they aren't the material's own. Those points omit Γ, so they can overstate even the slab's gap, and serve only to compare states. Where a molecule has no bound empty level, its LUMO is a state of its box. The dipole is the whole cell's, and is positive where its positive end is on top. Bader's charges are left out where their basins were doubtful, and on a slab with covalent bonds between like atoms, where their signs can mislead. Hirshfeld's are on another scale, and are usually several times smaller. ", "in_order": [{"state": "the surface before the step", "is": "a minimum", "bonded_neighbours_Å": {"Si49": "Si48 2.33, Si41 2.33, Si52 2.34", "Si50": "Si53 2.34, Si42 2.38, Si41 2.38"}, "hirshfeld_charges_e": {"Si49": 0.1, "Si50": -0.08}, "gap_eV": {"r²SCAN+rVV10": 0.44, "HSE06-D3(BJ)": 0.8}, "band_edges_from_the_vacuum_eV": {"r²SCAN+rVV10": {"highest_filled": -5.35, "lowest_empty": -4.91}, "HSE06-D3(BJ)": {"highest_filled": -5.51, "lowest_empty": -4.71}}, "dipole_e_Å": -0.23}, {"state": "the arriving gas", "is": "a molecule of H₂O", "lengths_Å": {"H74–O73": 0.96}, "stiff_vibrations_per_cm": [1629, 3778, 3882], "bonded_neighbours_Å": {"O73": "H74 0.96, H75 0.96", "H74": "O73 0.96"}, "hirshfeld_charges_e": {"O73": -0.31, "H74": 0.15}, "homo_lumo_gap_eV": {"r²SCAN+rVV10": 7.19, "HSE06-D3(BJ)": 7.95}}, {"state": "the path's start", "is": "a minimum", "energy_eV": -0.95, "lengths_Å": {"H74–Si50": 2.81, "O73–Si49": 1.95, "H74–O73": 0.99}, "stiff_vibrations_per_cm": [1601, 3379, 3605], "bonded_neighbours_Å": {"Si49": "O73 1.95, Si41 2.35, Si48 2.35, Si52 2.39", "Si50": "Si53 2.34, Si42 2.39, Si41 2.39", "O73": "H75 0.98, H74 0.99, Si49 1.95", "H74": "O73 0.99"}, "hirshfeld_charges_e": {"Si49": 0.12, "Si50": -0.14, "O73": -0.13, "H74": 0.16}, "gap_eV": {"r²SCAN+rVV10": 0.57, "HSE06-D3(BJ)": 0.93}, "dipole_e_Å": 0.17}, {"state": "the saddle", "is": "a saddle", "energy_eV": -0.66, "lengths_Å": {"H74–Si50": 1.86, "O73–Si49": 1.81, "H74–O73": 1.27}, "angles_deg": {"O73–H74–Si50": 152, "H74–O73–Si49": 106}, "imaginary_wavenumber_per_cm": 1259, "stiff_vibrations_per_cm": [3705], "bonded_neighbours_Å": {"Si49": "O73 1.81, Si41 2.34, Si48 2.40, Si52 2.41", "Si50": "H74 1.86, Si53 2.36, Si41 2.38, Si42 2.39", "O73": "H75 0.97, Si49 1.81", "H74": "Si50 1.86"}, "hirshfeld_charges_e": {"Si49": 0.13, "Si50": -0.06, "O73": -0.18, "H74": 0.05}, "gap_eV": {"r²SCAN+rVV10": 0.49, "HSE06-D3(BJ)": 0.83}, "dipole_e_Å": 0.09}, {"state": "the path's end", "is": "a minimum", "energy_eV": -2.63, "lengths_Å": {"H74–Si50": 1.49, "O73–Si49": 1.66, "H74–O73": 3.82}, "stiff_vibrations_per_cm": [2173, 3793], "bonded_neighbours_Å": {"Si49": "O73 1.66, Si41 2.35, Si48 2.35, Si52 2.42", "Si50": "H74 1.49, Si42 2.36, Si41 2.36, Si53 2.39", "O73": "H75 0.96, Si49 1.66", "H74": "Si50 1.49"}, "hirshfeld_charges_e": {"Si49": 0.16, "Si50": 0.07, "O73": -0.3, "H74": -0.07}, "moments_muB": {"cell": 0.0, "Si53": 0.63, "Si52": -0.62}, "gap_eV": {"r²SCAN+rVV10": 0.58, "HSE06-D3(BJ)": 0.92}, "dipole_e_Å": -0.07}]}, "structures": {"about": "Positions in Å of the reacting groups and the atoms that hold them, with the vacuum along +z. The slab is periodic in its plane, so two bonded atoms may be printed a cell apart. The minima and saddles are r²SCAN+rVV10's.", "the path's start": "Si41 4.23 6.75 13.65; Si42 6.76 9.36 13.78; Si48 1.38 3.95 13.79; Si49 3.36 4.84 14.69; Si50 5.83 7.67 15.17; Si52 5.00 3.17 15.22; Si53 7.44 6.13 14.48; O73 3.14 5.59 16.48; H74 3.73 6.38 16.52; H75 3.50 4.94 17.11", "the saddle": "Si41 4.22 6.71 13.49; Si42 6.73 9.38 13.83; Si48 1.44 4.01 13.87; Si49 3.43 4.94 14.81; Si50 5.77 7.58 15.07; Si52 5.03 3.18 15.23; Si53 7.47 6.06 14.46; O73 3.53 5.94 16.32; H74 4.47 6.78 16.14; H75 3.72 5.43 17.12", "the path's end": "Si41 4.14 6.73 13.74; Si42 6.84 9.42 13.71; Si48 1.40 3.96 13.74; Si49 3.16 4.97 14.94; Si50 5.95 7.62 14.95; Si52 4.89 3.28 14.88; Si53 7.66 5.96 14.86; O73 2.75 5.48 16.46; H74 5.60 8.03 16.34; H75 2.14 4.92 16.95"}, "notes_on_the_results": {"doubts": ["A lower electronic state turned up at the path's end, and was relaxed there. The path itself was followed in a higher one."]}, "run_times": ["search for the step's paths with the learned potential PET-MAD and D3(BJ) (75 atoms): 2,052 s on 16 vCPUs (AMD EPYC).", "first guesses at the step's saddles with the learned potential PET-MAD and D3(BJ) (75 atoms): 196 s on 16 vCPUs (AMD EPYC).", "searches for saddles and their ends with a learned potential, and not DFT, 3 runs (75 atoms): 6 to 253 s each on one shared H100.", "turning groups about their bonds, with no energies: 2 s on 4 vCPUs (AMD EPYC).", "relaxations with a learned potential, and not DFT, 2 runs (75 atoms): 23 to 42 s each on one shared H100.", "checks of the proposed structures with the learned potential PET-MAD and D3(BJ), 2 runs (75 atoms): 18 to 97 s each on 8 vCPUs (AMD EPYC, Intel Xeon).", "r²SCAN+rVV10 relaxation in VASP, with the learned potential PET-MAD choosing the steps, 9 runs (72 to 75 atoms): 213 to 2,083 s each on 32 vCPUs (AMD EPYC, Intel Xeon).", "r²SCAN+rVV10 single point in VASP, after a rough start in RPBE, 12 runs (72 to 75 atoms): 466 to 2,103 s each on 32 vCPUs (AMD EPYC, Intel Xeon).", "r²SCAN+rVV10 relaxation of a molecule in VASP, with the learned potential PET-MAD choosing the steps (3 atoms): 92 s on 8 vCPUs (Intel Xeon).", "r²SCAN+rVV10 single point of a molecule in VASP, after a rough start in RPBE (3 atoms): 86 s on 8 vCPUs (Intel Xeon).", "r²SCAN+rVV10 search for saddles and their ends in VASP, with the learned potential PET-MAD choosing the steps (75 atoms): 3,676 s on 32 vCPUs (Intel Xeon).", "search for the lowest product with the learned potential PET-MAD and D3(BJ) (75 atoms): 246 s on 16 vCPUs (AMD EPYC).", "rev-vdW-DF2 single point in VASP, after a rough start in RPBE, 5 runs (72 to 75 atoms): 512 to 1,216 s each on 16 vCPUs (AMD EPYC, Intel Xeon).", "RPBE single point in VASP, after a rough start in RPBE, 5 runs (72 to 75 atoms): 135 to 468 s each on 16 vCPUs (AMD EPYC, Intel Xeon).", "HSE06-D3(BJ) single point in VASP, after a rough start in RPBE, 5 runs (72 to 75 atoms): 672 to 1,033 s each on 32 vCPUs (AMD EPYC, Intel Xeon).", "rev-vdW-DF2 single point of a molecule in VASP, after a rough start in RPBE (3 atoms): 31 s on 8 vCPUs (AMD EPYC).", "RPBE single point of a molecule in VASP, after a rough start in RPBE (3 atoms): 17 s on 8 vCPUs (AMD EPYC).", "HSE06-D3(BJ) single point of a molecule in VASP, after a rough start in RPBE (3 atoms): 25 s on 8 vCPUs (AMD EPYC).", "r²SCAN+rVV10 force constants by finite differences in VASP, 4 runs (72 to 75 atoms): 3,408 to 9,583 s each on 32 vCPUs (AMD EPYC, Intel Xeon).", "r²SCAN+rVV10 force constants by finite differences in VASP (3 atoms): 363 s on 8 vCPUs (AMD EPYC)."]}